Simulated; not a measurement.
{"material": "amorphous SiO₂/largely crystalline HfO₂ with an oxide layer of 50% La and 50% Lu, at 3.6×10¹⁴ cations/cm²", "family": "thinner and thicker dipole layers between amorphous silica and largely crystalline hafnia", "design": {"dopant": "Lu", "codopant": "La", "share": 50, "cations": 4}, "added_cations_1e14_per_cm2": {"La": 1.81, "Lu": 1.81}, "method": "Learned potentials made this structure. NEP89 quenched the two films, and PET-MAD relaxed them, and then, with every mass set to 25 u, melted the middle of the stack at 5000 K, held it at 3200 K for 4.5 ps, cooled it to 1400 K in 9 ps and then to 100 K, and relaxed it. r²SCAN at 500 eV (PAW, Γ point, dipole correction) then relaxed it for up to 12 steps, towards 0.12 eV/Å. Atoms tagged 0 stayed where the potentials put them, and those tagged 2 moved as one body. The undoped stacks' and crystalline oxides' values were calculated beforehand in the DFT code, with the same PAW files. A threshold shift is the vacuum step of a blank, which is the same stack with a layer of HfO₂, less this stack's. The blank's layer has as many cations as this one. What HSE06 adds to the blank is taken from a blank with eight. No cell was tested for whether bonds still join the silica to the hafnia.", "check_against_measurements": "At this dose the method failed its check. With La, Al and Y, mean shifts from the blank were 0.165 V off, where predicting no shift gives 0.166, though the three came out in the measured order. From the stack with no layer, which wasn't the check's zero, they were 0.05 V off. The measured values were interpolated or scaled from other doses, and the other elements and quantities are unchecked at this one. Measured with La alone, in other stacks: −55 mV for each 10¹⁴/cm² (Suarez-Segovia et al., IEEE Electron Device Letters), and −0.35 V from a cap of unknown dose (Sato et al., VLSI Symposium 2008). No measured shift was compared for Lu.", "limits": "There is no silicon channel, gate metal or fixed charge, and the layer was put at the interface by hand. The potentials have no explicit long-range electrostatics. PET-MAD's energies favour large dipoles more than r²SCAN's do, so it probably exaggerates differences between layers. The slab's free faces can set its gap. The melt's height is fixed by an assumed volume for each oxide, which the added thickness mostly repeats.", "note": "This is one small glass. Its step scatters from glass to glass by 0.6 to 1.2 V, depending on the layer, so only the mean of many is a prediction. A state's shares are as the DFT code divides it among the atoms, and another division would give other shares.", "zero_of_the_shifts": "The blank only adds HfO₂ to HfO₂, which should shift nothing, yet its vacuum step lies 0.21 ± 0.05 V from that of the stack with no layer, for an unknown cause. So the zero of these shifts is unsure by about that much, and those from the blank were mostly more negative than the measured ones.", "threshold_shift_of_all_cells_V": {"mean": -0.319, "standard_error": 0.07, "cells": 128, "mean_from_the_stack_with_no_layer": -0.106}, "r2SCAN": {"vacuum_step_hafnia_less_silica_eV": -1.702, "slab_gap_eV": 3.695, "highest_filled_state_shares": {"Si": 0.05, "O": 0.93, "Hf": 0.0, "La": 0.01, "Lu": 0.0}, "lowest_empty_state_shares": {"Si": 0.0, "O": 0.41, "Hf": 0.58, "La": 0.0, "Lu": 0.0}, "threshold_shift_V": 0.381, "largest_force_left_eV_per_angstrom": 0.105, "dopants": {"La": {"effective_coordination_number": 5.22, "oxygen_bond_angstrom": 2.415, "share_of_its_oxygens_on_Si": 0.55, "share_of_its_oxygens_on_Hf": 0.64}, "Lu": {"effective_coordination_number": 4.87, "oxygen_bond_angstrom": 2.185, "share_of_its_oxygens_on_Si": 0.78, "share_of_its_oxygens_on_Hf": 0.44}}, "Si_O_Si_bridges": 42, "oxygens_on_one_Si": 12, "O_O_bonds": 0}, "structure_from_the_learned_potentials": {"cell_angstrom": [10.5, 10.5, 28.0], "elements": "Si Si O O O O Si Si O Si Si Si O O Si O O O O O Si Si Si O Si Si O O Si Si O Si O O O O O Si Si O O O O O O O O O O O Si O Si O O O Si O O O Si O O O O O O O O Si Si O O O O O Hf Hf Hf O O O Hf O O O O O Hf O Hf O Hf O O O O Hf O O Hf O Hf Hf Hf O O Hf Hf O Hf O O O O O Hf O O O O O Hf Hf Hf O Hf O Hf O O O O O O Hf O O O O O Hf O Hf La Lu O O O O Lu O La O", "tags": "1110111010001000001010101001111100010000111001100100101001011110011001011121111112121222212121211222122211121122221211122121211222111122222211211111111111", "positions_angstrom": [[2.602, 0.53, 12.542], [8.185, 0.994, 9.316], [1.893, 5.657, 9.649], [2.651, 1.291, 7.328], [7.698, 8.275, 14.426], [9.941, 9.063, 12.165], [4.356, 7.498, 12.155], [8.625, 1.405, 6.218], [4.981, 6.037, 12.082], [2.862, 2.906, 7.258], [1.826, 6.92, 8.611], [10.411, 3.842, 6.168], [3.116, 7.668, 13.154], [6.499, 3.457, 7.491], [7.624, 4.631, 7.536], [4.256, 3.054, 6.337], [7.015, 5.874, 6.712], [8.949, 10.359, 5.796], [7.838, 2.335, 14.824], [7.37, 8.236, 5.67], [6.796, 9.243, 13.485], [3.783, 0.12, 7.365], [2.325, 4.142, 10.05], [3.461, 9.398, 6.334], [8.721, 9.464, 11.264], [7.291, 8.768, 8.876], [8.755, 1.414, 7.861], [0.239, 4.083, 13.023], [9.274, 1.557, 14.351], [7.551, 3.959, 10.371], [7.508, 10.003, 12.274], [4.872, 4.42, 11.891], [2.096, 7.242, 5.465], [6.136, 8.044, 7.986], [7.091, 1.838, 5.732], [4.145, 0.651, 13.062], [9.135, 4.276, 7.081], [0.604, 6.722, 5.952], [6.324, 7.329, 6.522], [3.176, 3.6, 8.716], [9.777, 1.771, 12.748], [9.056, 0.068, 14.974], [7.794, 2.386, 10.046], [7.843, 4.937, 9.099], [9.776, 2.42, 5.586], [7.876, 8.32, 10.344], [1.737, 8.309, 9.473], [1.421, 3.504, 6.751], [3.222, 7.095, 7.788], [8.541, 4.457, 11.566], [3.409, 7.758, 6.31], [8.639, 8.682, 7.917], [9.562, 5.242, 12.538], [4.869, 7.239, 5.801], [4.07, 8.2, 10.726], [10.0, 7.893, 5.687], [8.78, 8.806, 6.268], [2.499, 10.358, 11.059], [7.026, 10.352, 9.124], [6.009, 4.065, 10.795], [0.553, 2.701, 12.163], [8.925, 5.418, 14.067], [0.982, 3.288, 10.645], [5.224, 0.85, 7.141], [3.758, 9.966, 8.826], [1.908, 1.98, 12.609], [3.401, 4.128, 11.252], [0.204, 5.249, 5.332], [0.657, 6.54, 7.569], [2.991, 9.214, 10.026], [5.748, 2.313, 6.619], [9.206, 0.197, 10.286], [1.172, 5.923, 15.256], [6.46, 2.623, 18.937], [7.967, 2.533, 22.663], [6.147, 10.265, 14.599], [5.113, 4.202, 18.465], [2.515, 2.546, 17.21], [5.17, 7.964, 18.401], [10.415, 2.363, 15.196], [0.854, 9.517, 19.08], [2.718, 6.038, 22.657], [9.692, 7.927, 18.497], [10.409, 2.536, 22.606], [6.694, 0.873, 16.95], [7.969, 6.032, 22.658], [2.711, 9.537, 22.66], [10.363, 7.789, 20.649], [9.114, 7.785, 22.236], [3.293, 7.41, 17.994], [6.527, 9.533, 21.136], [1.47, 0.707, 17.206], [9.115, 0.782, 22.238], [1.203, 5.702, 18.956], [7.64, 4.28, 20.846], [9.129, 2.456, 18.249], [9.04, 9.976, 17.88], [3.861, 0.784, 22.236], [5.113, 0.783, 20.651], [7.642, 0.781, 20.85], [10.395, 4.379, 15.186], [5.114, 7.782, 20.649], [3.861, 7.786, 22.233], [3.864, 4.285, 22.238], [10.416, 0.852, 18.544], [5.947, 8.185, 16.588], [9.094, 6.042, 18.812], [1.278, 6.038, 21.13], [7.719, 9.574, 16.206], [5.912, 6.07, 18.824], [6.527, 6.032, 21.135], [7.641, 7.784, 20.848], [5.113, 4.284, 20.653], [10.365, 0.784, 20.65], [1.002, 4.067, 16.954], [10.41, 6.037, 22.603], [2.016, 6.035, 17.137], [6.355, 9.542, 19.058], [3.741, 1.965, 15.795], [2.391, 7.789, 20.842], [2.392, 0.788, 20.844], [2.49, 8.588, 15.694], [6.526, 2.53, 21.136], [7.663, 2.721, 16.885], [1.275, 9.538, 21.131], [0.707, 7.7, 17.302], [5.368, 0.802, 18.532], [10.405, 9.538, 22.605], [1.278, 2.537, 21.133], [2.716, 2.537, 22.662], [8.925, 4.48, 16.608], [1.087, 2.565, 19.033], [4.005, 9.904, 18.051], [3.486, 4.592, 17.357], [5.152, 9.533, 22.603], [9.114, 4.282, 22.233], [5.158, 2.533, 22.61], [5.16, 6.037, 22.609], [7.963, 9.534, 22.668], [2.392, 4.286, 20.846], [6.22, 4.075, 16.738], [10.135, 4.365, 18.562], [10.364, 4.283, 20.648], [2.192, 9.227, 17.477], [7.286, 6.215, 15.752], [5.283, 1.927, 14.378], [5.136, 3.655, 13.263], [8.494, 7.775, 16.844], [1.965, 10.049, 13.635], [10.376, 6.486, 12.092], [3.88, 9.32, 14.395], [5.485, 8.392, 12.983], [0.678, 8.007, 13.675], [3.958, 2.339, 18.567]]}, "structure_after_r2SCAN": {"cell_angstrom": [10.5, 10.5, 28.0], "elements": "Si Si O O O O Si Si O Si Si Si O O Si O O O O O Si Si Si O Si Si O O Si Si O Si O O O O O Si Si O O O O O O O O O O O Si O Si O O O Si O O O Si O O O O O O O O Si Si O O O O O Hf Hf Hf O O O Hf O O O O O Hf O Hf O Hf O O O O Hf O O Hf O Hf Hf Hf O O Hf Hf O Hf O O O O O Hf O O O O O Hf Hf Hf O Hf O Hf O O O O O O Hf O O O O O Hf O Hf La Lu O O O O Lu O La O", "tags": "1110111010001000001010101001111100010000111001100100101001011110011001011121111112121222212121211222122211121122221211122121211222111122222211211111111111", "positions_angstrom": [[2.655, 0.532, 12.49], [8.206, 0.976, 9.306], [1.906, 5.667, 9.648], [2.651, 1.291, 7.328], [7.804, 8.218, 14.271], [10.036, 9.028, 12.068], [4.46, 7.471, 12.004], [8.625, 1.405, 6.218], [5.078, 6.012, 11.928], [2.862, 2.906, 7.258], [1.826, 6.92, 8.611], [10.411, 3.842, 6.168], [3.239, 7.657, 13.018], [6.499, 3.457, 7.491], [7.624, 4.631, 7.536], [4.256, 3.054, 6.337], [7.015, 5.874, 6.712], [8.949, 10.359, 5.796], [7.887, 2.288, 14.634], [7.37, 8.236, 5.67], [6.907, 9.199, 13.352], [3.783, 0.12, 7.365], [2.332, 4.15, 10.024], [3.461, 9.398, 6.334], [8.809, 9.44, 11.188], [7.291, 8.768, 8.876], [8.755, 1.414, 7.861], [0.277, 4.047, 12.898], [9.324, 1.518, 14.185], [7.554, 3.931, 10.346], [7.627, 10.036, 12.199], [4.888, 4.398, 11.818], [2.096, 7.242, 5.465], [6.136, 8.044, 7.986], [7.091, 1.838, 5.732], [4.22, 0.68, 12.933], [9.135, 4.276, 7.081], [0.604, 6.722, 5.952], [6.324, 7.329, 6.522], [3.176, 3.6, 8.716], [9.816, 1.737, 12.593], [9.138, 0.033, 14.816], [7.857, 2.366, 10.054], [7.843, 4.937, 9.099], [9.776, 2.42, 5.586], [7.903, 8.302, 10.324], [1.713, 8.314, 9.453], [1.421, 3.504, 6.751], [3.222, 7.095, 7.788], [8.506, 4.46, 11.556], [3.409, 7.758, 6.31], [8.639, 8.682, 7.917], [9.61, 5.23, 12.44], [4.869, 7.239, 5.801], [4.104, 8.154, 10.592], [10.0, 7.893, 5.687], [8.78, 8.806, 6.268], [2.494, 10.304, 11.043], [7.026, 10.352, 9.124], [5.997, 3.954, 10.731], [0.588, 2.665, 12.044], [9.051, 5.423, 13.989], [0.998, 3.258, 10.541], [5.224, 0.85, 7.141], [3.758, 9.966, 8.826], [1.941, 1.972, 12.531], [3.391, 4.137, 11.24], [0.204, 5.249, 5.332], [0.657, 6.54, 7.569], [2.991, 9.188, 9.99], [5.748, 2.313, 6.619], [9.278, 0.159, 10.194], [1.328, 5.887, 15.082], [6.69, 2.578, 18.743], [8.208, 2.494, 22.472], [6.23, 10.192, 14.474], [5.32, 4.152, 18.278], [2.731, 2.514, 17.066], [5.364, 7.919, 18.256], [10.439, 2.327, 15.06], [1.073, 9.477, 18.902], [2.958, 5.998, 22.465], [9.915, 7.9, 18.317], [10.649, 2.497, 22.415], [6.897, 0.816, 16.785], [8.21, 5.992, 22.467], [2.951, 9.498, 22.469], [10.603, 7.749, 20.458], [9.354, 7.746, 22.044], [3.501, 7.346, 17.857], [6.767, 9.494, 20.944], [1.697, 0.66, 17.03], [9.355, 0.743, 22.047], [1.435, 5.648, 18.764], [7.88, 4.24, 20.655], [9.353, 2.409, 18.095], [9.257, 9.945, 17.716], [4.101, 0.745, 22.045], [5.353, 0.744, 20.46], [7.883, 0.741, 20.658], [10.545, 4.347, 15.037], [5.354, 7.743, 20.458], [4.101, 7.747, 22.042], [4.104, 4.246, 22.046], [10.634, 0.809, 18.352], [6.153, 8.125, 16.454], [9.324, 6.014, 18.635], [1.518, 5.999, 20.938], [7.88, 9.511, 16.067], [6.131, 6.019, 18.618], [6.768, 5.993, 20.943], [7.882, 7.745, 20.656], [5.353, 4.244, 20.462], [10.605, 0.745, 20.459], [1.202, 4.018, 16.758], [10.65, 5.998, 22.412], [2.233, 6.001, 16.938], [6.586, 9.503, 18.87], [3.977, 1.856, 15.702], [2.631, 7.749, 20.65], [2.633, 0.748, 20.653], [2.751, 8.468, 15.583], [6.767, 2.491, 20.945], [7.869, 2.66, 16.743], [1.515, 9.498, 20.939], [0.924, 7.658, 17.135], [5.571, 0.752, 18.344], [10.646, 9.498, 22.414], [1.518, 2.497, 20.941], [2.956, 2.498, 22.47], [9.097, 4.426, 16.485], [1.326, 2.523, 18.846], [4.213, 9.839, 17.927], [3.696, 4.54, 17.167], [5.392, 9.494, 22.412], [9.355, 4.242, 22.042], [5.398, 2.494, 22.418], [5.4, 5.998, 22.418], [8.203, 9.494, 22.477], [2.632, 4.247, 20.655], [6.405, 3.992, 16.558], [10.347, 4.329, 18.38], [10.604, 4.243, 20.456], [2.41, 9.18, 17.322], [7.455, 6.16, 15.691], [5.47, 1.896, 14.227], [5.146, 3.677, 13.214], [8.731, 7.747, 16.664], [2.069, 10.06, 13.623], [10.455, 6.435, 11.955], [4.033, 9.316, 14.242], [5.603, 8.386, 12.784], [0.823, 7.958, 13.518], [4.172, 2.306, 18.427]]}, "run_times": ["melt and quench of 2 cells with the learned potential PET-MAD, 64 runs (154 atoms): 2,233 to 4,545 s each on 4 vCPUs (AMD EPYC, Intel Xeon).", "r²SCAN relaxation, 128 runs (154 atoms): 103 to 852 s each on 16 vCPUs (AMD EPYC, Intel Xeon).", "HSE06 single point, 4 runs (154 atoms): 422 to 694 s each on 16 vCPUs (AMD EPYC)."]}